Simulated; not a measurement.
{"formula": "Y10FeCd3", "space_group": "P6_3/mmc", "property": "orbital make-up of the electronic states", "method": {"name": "r²SCAN, with Löwdin's projections of the states", "program": "our DFT code", "known_error": "In our tests on 61 crystals, our DFT code and VASP agreed within 0.05 eV on a centre and 1 point on a share nine times in ten, but another choice of orbitals often changes a share by 10 to 60% of itself, and typically moves a centre by 0.1 eV, or by 0.3 for an early metal's d and 0.7 for a metal's p."}, "notes": ["Our DFT code projects the states on free atoms' orbitals, made orthogonal by Löwdin's method, and our own script averages over energy, so counts and shares are approximate.", "A shell's centre is the mean energy of the middle 80% of its filled states, over all its element's atoms, and its marks are the means around their 10% and 90% points. Its count includes its share of the bonds, so a formally empty shell has one too.", "In our tests against measurement (in arXiv:1505.05245 and arXiv:2007.11150), r²SCAN put the d states of Zn and Cd 1.6 to 3.2 eV too high.", "Energies are from the Fermi level, and states are counted down to −12 eV, or −17 for Y 4d and Cd 4d. A shell may have gaps between its marks, so its centre is a mean and needn't be a level. Weight in a distant band can pull a mark far out, and the centre too.", "Densities of states are of both spins, and are converged to about 5%, except beside narrow peaks and in dips. Those at the Fermi level are averaged over about 0.1 eV, so beside a steep edge they take in its tail.", "The rest of the states lies in shells that aren't named, such as most elements' outer s, or in no orbital, as between the atoms. Most metals' empty p shells aren't projected on, so their neighbours' counts and shares take in part of that weight.", "The d shell of Y is wide enough to take in part of the neighbours' states, so its weight in the filled states and at the Fermi level can be too high.", "The remaining notes are on the crystal's structure and ground state.", "r²SCAN puts the magnetic metals Cr, Fe and Co too low in energy beside many of their compounds, so one that has been made can seem unstable, most of all where that element is among its competing phases.", "r²SCAN can give a metal moments that are too large, or that the real one lacks, and can choose the wrong order."], "values": {"filled_shells": {"Y 4d": {"electrons_per_atom": 2.2, "centre_eV": -1.06, "lower_mark_eV": -2.9, "upper_mark_eV": -0.2}, "Fe 3d": {"electrons_per_atom": 6.9, "centre_eV": -1.78, "lower_mark_eV": -2.4, "upper_mark_eV": -0.5}, "Cd 4d": {"electrons_per_atom": 9.9, "centre_eV": -8.74, "lower_mark_eV": -9.0, "upper_mark_eV": -8.6}}, "states_at_the_fermi_level_per_eV_per_atom": 0.79, "mean_states_per_eV_per_atom_in_ranges_from_the_fermi_level": {"−1.5 to 0 eV": 1.03, "−0.3 to 0 eV": 1.15, "0 to 0.3 eV": 0.61, "0 to 1.5 eV": 0.96}, "shares_at_the_fermi_level_percent": {"Y 4d": 74, "Fe 3d": 6, "the rest": 21}, "states_at_the_fermi_level_per_eV_per_atom_of_its_element": {"Y 4d": 0.82, "Fe 3d": 0.63, "Cd 4d": 0.01}}, "structure": {"cell": {"a": 9.626, "c": 9.847}, "sites": [["Y", "2a", 0, 0, 0], ["Y", "6h", 0.5409, 0.0818, 0.25], ["Y", "12k", 0.2107, 0.4214, 0.0632], ["Fe", "2c", "1/3", "2/3", 0.25], ["Cd", "6h", 0.8866, 0.7732, 0.25]], "relaxed_in": "r²SCAN", "starting_structure": "a calculated one from the Materials Cloud three-dimensional crystals database, as copied in the data set Massive Atomic Diversity"}, "ground_state": {"method": "r²SCAN", "program": "our DFT code", "energy_above_hull_meV_per_atom": 15, "magnetic_order": "antiferromagnetic"}, "notes_on_the_results": {"notes": ["Within 1.5 eV of the Fermi level the density of states, per eV and atom and averaged over about 0.1 eV, is highest (1.63) at −0.55 eV. It stays above half of that from −1.03 to −0.03 eV. Within 1.5 eV of the Fermi level it is lowest (0.46) at −1.20 eV."]}, "run_times": {"this_property": ["Our DFT code, r²SCAN single point with density of states (28 atoms, 100 k-points, 448-point k-mesh for the density of states, spin-polarised): 7.5 min on 16 vCPUs (AMD EPYC)."]}}